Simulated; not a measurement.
{"formula": "GaCrTeO6", "space_group": "P4_2nm", "property": "Bader charges", "method": {"name": "r²SCAN+U (U = 1 eV on Cr), with Bader's analysis of the density", "program": "our DFT code", "known_error": "In our tests on over 100 crystals, our DFT code's and VASP's mean charges of an element differed by 0.01 e in the median, and by about 0.3 e at most, in perchlorates, where our DFT code's match a calculation with all the electrons."}, "notes": ["A Bader charge is not an oxidation state: in a salt it's usually smaller, and in an alloy it also counts how the atoms share the space.", "Our own script averages the atoms' charges, and gives any maximum of the density on a bond between two like atoms of a non-metal or metalloid to those atoms.", "The values leave out spin–orbit coupling.", "The remaining notes are on the crystal's structure and ground state.", "In our tests on oxides, the gap in r²SCAN with a U missed measured ones by 0.5 eV on average, and was about as often too wide as too narrow.", "r²SCAN+U can choose the wrong magnetic order, or give one to a crystal that really has none."], "structure": {"cell": {"a": 4.556, "c": 9.022}, "sites": [["Ga", "2a", 0, 0, 0], ["Cr", "2a", 0, 0, 0.331], ["Te", "2a", 0, 0, 0.6658], ["O", "4c", 0.1925, 0.1925, 0.829], ["O", "4c", 0.1932, 0.1932, 0.5026], ["O", "4c", 0.1992, 0.1992, 0.1644]], "relaxed_in": "r²SCAN+U (U = 1 eV on Cr)", "starting_structure": "a calculated one from the Alexandria database"}, "values": {"mean_charges_e": {"Ga": 2.07, "Cr": 1.94, "Te": 3.47, "O": -1.25}, "mean_basin_volumes_Å3": {"Ga": 6.9, "Cr": 7.7, "Te": 8.5, "O": 11.8}}, "ground_state": {"method": "r²SCAN+U", "program": "our DFT code", "energy_above_hull_meV_per_atom": 0, "magnetic_order": "antiferromagnetic"}, "run_times": {"this_property": ["Our DFT code, r²SCAN+U single point with Bader charges (36 atoms, 96 k-points, spin-polarised): 76 s on 16 vCPUs (AMD EPYC)."]}}